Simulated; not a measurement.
{"formula": "CaZnSbH", "space_group": "P3m1", "property": "refractive index and optical absorption", "method": {"name": "r²SCAN by independent particles, moved to HSE06's gap, without excitons, local fields, phonons or spin–orbit coupling", "program": "dft", "known_error": "In our tests on 54 crystals with direct gaps over 1.2 eV, it missed the refractive index measured below the gap by 3% on average, while Abbe numbers were about a quarter too high, and absorption near the edge was often only half the measured."}, "notes": ["The onsets share the error of HSE06's gap. In our tests on 150 semiconductors to which it gave 1 to 4 eV, HSE06 missed the measured gap by 0.3 eV on average, and was up to about 1 eV too narrow in ionic ones.", "The remaining notes are on the crystal's structure and ground state.", "The gap in r²SCAN is typically 20 to 30% too narrow, by our tests.", "With spin–orbit coupling a gap in r²SCAN is usually too narrow, so it needn't be nearer the real one than the gap without."], "caution": "Some of these results are doubtful; see the notes after them.", "values": {"refractive_index_at_long_wavelengths": 3.12, "electronic_permittivity": 9.75, "refractive_index_at_589_nm": 3.64, "refractive_index_at_589_nm_by_polarisation": {"across c": 3.8, "along c": 3.3}, "birefringence_at_long_wavelengths": 0.314, "birefringence_at_589_nm": 0.508, "abbe_number": null, "onset_of_direct_absorption_at_1_per_μm_eV": 2.52, "onset_above_band_gap_eV": 0.97, "onset_of_direct_absorption_at_10_per_μm_eV": 2.67, "direct_absorption_at_589_nm_per_μm": 0, "efficiency_of_an_ideal_solar_cell_0.5_μm_thick_by_direct_absorption_percent": 6.7}, "structure": {"cell": {"a": 4.332, "c": 4.825}, "sites": [["Ca", "1a", 0, 0, 0], ["Zn", "1b", "1/3", "2/3", 0.3966], ["Sb", "1c", "2/3", "1/3", 0.5559], ["H", "1b", "1/3", "2/3", 0.0502]], "relaxed_in": "r²SCAN", "starting_structure": "a calculated one from the Alexandria database"}, "ground_state": {"method": "r²SCAN", "program": "dft", "energy_above_hull_meV_per_atom": 0, "magnetic_order": "none"}, "notes_on_the_results": {"notes": ["Every transition is moved up by 0.44 eV, which makes the least direct gap 2.52 eV, as in HSE06. The band gap in HSE06 is 1.55 eV, and without phonons nothing is absorbed between the two.", "The transition across r²SCAN's least direct gap, at A, is allowed: its Kane energy 2|p|²/m is 4.45 eV, as a mean over polarisations (5.5 across c and 2.4 along c). Several states lie at each end, and the Kane energy is summed over those at one end. Another strong transition lies only 0.11 eV higher, and isn't counted.", "The polarisations' onsets lie close together: their spread, from where one reaches 1 per μm to where all do, is 0.01 eV.", "Up to 10 eV, the mean ε₂, smoothed by 0.1 eV, has a peak of 26 at 3.7 eV.", "The mean index rises by 0.7722 from 656 to 486 nm, for an Abbe number of 3.4, which doesn't count, since the crystal absorbs at or near those wavelengths.", "Sunlight (AM1.5G) offers 27.3 mA/cm² above the band gap of 1.55 eV, of which a film 500 nm thick on a mirror, with no reflection at its front, absorbs 6.0 by direct transitions. With only the radiative loss of a perfect absorber with that gap, a film's efficiency would be 6.7%. With so indirect a gap a real film also absorbs with a phonon's help, as silicon does, and could be far more efficient.", "Spin–orbit coupling, which is left out, narrows the least direct gap by 0.25 eV, and may move the onsets by as much."]}, "run_times": {"this_property": ["HSE06 single point with band energies (4 atoms, 243 k-points, bands at 5 k-points): 19 s on 16 vCPUs (AMD EPYC).", "r²SCAN single point with independent-particle optics (4 atoms, 288 k-points, 40 bands, k·p interpolation between the k-points): 31 s on 4 vCPUs (Intel Xeon).", "r²SCAN single point with independent-particle optics (4 atoms, 288 k-points, 1 k-point for the optics, 13 empty bands): 11 s on 4 vCPUs (Intel Xeon).", "Together these used 7.9 vCPU-minutes."]}}